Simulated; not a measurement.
{"material": "amorphous SiO₂/largely crystalline HfO₂ with an oxide layer of 75% Nb and 25% Sn", "family": "dipole layers between amorphous silica and largely crystalline hafnia", "design": {"dopant": "Nb", "codopant": "Sn", "share": 25}, "added_cations_1e14_per_cm2": {"Nb": 5.44, "Sn": 1.81}, "method": "Learned potentials made this structure. NEP89 quenched the two films, and PET-MAD relaxed them, and then, with every mass set to 25 u, melted the middle of the stack at 5000 K, held it at 3200 K for 4.5 ps, cooled it to 1400 K in 9 ps and then to 100 K, and relaxed it. r²SCAN at 500 eV (PAW, Γ point, dipole correction) then relaxed it for up to 12 steps, towards 0.12 eV/Å. Atoms tagged 0 stayed where the potentials put them, and those tagged 2 moved as one body. The undoped stacks' and crystalline oxides' values were calculated beforehand in the DFT code, with the same PAW files. A threshold shift is the vacuum step of a blank, which is the same stack with a layer of HfO₂, less this stack's.", "check_against_measurements": "This method missed its check: for six elements, differences between mean shifts were 0.32 V off, where 0.25 was allowed and predicting no change gives 0.44. That supports a large change's direction, and not its size. The other quantities are unchecked. No measured shift was compared for Nb. No measured shift was compared for Sn.", "limits": "There is no silicon channel, gate metal or fixed charge, and the layer was put at the interface by hand. The potentials have no explicit long-range electrostatics. PET-MAD's energies favour large dipoles more than r²SCAN's do, so it probably exaggerates differences between layers. The slab's free faces can set its gap. The melt's height is fixed by an assumed volume for each oxide, which the added thickness mostly repeats.", "note": "This is one small glass. Its step scatters from glass to glass by 0.6 to 1.2 V, depending on the layer, so only the mean of many is a prediction. A state's shares are as the DFT code divides it among the atoms, and another division would give other shares.", "zero_of_the_shifts": "The blank only adds HfO₂ to HfO₂, which should shift nothing, yet its vacuum step lies 0.26 ± 0.05 V from that of the stack with no layer, for an unknown cause. So the zero of these shifts is unsure by about that much, and those from the blank were mostly more negative than the measured ones. This layer's mean shift is negative from the blank and positive from the stack with no layer, so the calculation doesn't show which way it moves a threshold.", "threshold_shift_of_all_cells_V": {"mean": -0.261, "standard_error": 0.077, "cells": 123, "mean_from_the_stack_with_no_layer": 0.012}, "r2SCAN": {"vacuum_step_hafnia_less_silica_eV": -1.8, "slab_gap_eV": 3.537, "highest_filled_state_shares": {"Si": 0.02, "O": 0.96, "Hf": 0.01, "Nb": 0.01, "Sn": 0.0}, "lowest_empty_state_shares": {"Si": 0.0, "O": 0.31, "Hf": 0.02, "Nb": 0.66, "Sn": 0.0}, "threshold_shift_V": 0.552, "largest_force_left_eV_per_angstrom": 0.059, "dopants": {"Nb": {"effective_coordination_number": 4.54, "oxygen_bond_angstrom": 1.912, "share_of_its_oxygens_on_Si": 0.2, "share_of_its_oxygens_on_Hf": 0.6}, "Sn": {"effective_coordination_number": 5.68, "oxygen_bond_angstrom": 2.066, "share_of_its_oxygens_on_Si": 0.33, "share_of_its_oxygens_on_Hf": 0.58}}, "Si_O_Si_bridges": 40, "oxygens_on_one_Si": 16, "O_O_bonds": 0}, "structure_from_the_learned_potentials": {"cell_angstrom": [10.5, 10.5, 30.0], "elements": "Si O O O O O O Si O Si O O Si O Si Si O O O O O O O Si O Si Si Si O Si O O Si O Si O O O Si Si O O O O O O Si Si O O O O O O Si Si O O O O O Si Si O O O O Si O Si O Si Hf O O Hf O O Hf Hf Hf O O Hf O O Hf O O O O O O Hf Hf O O Hf O O O O O O O O Hf O O Hf O O Hf Hf O O Hf O O O O O O Hf O Hf O O O Hf O O O Hf Hf Hf Hf O O O O O Hf Hf O Nb Nb O O O O O O Nb O O O Nb O Nb O Sn O O O O O O O Nb Sn", "tags": "111010101010111010011001010101100011111010010110000111001101001101000001211112221112221121212212111211121112221221221211222121111212212121212222111111111111111111111111111", "positions_angstrom": [[2.057, 6.034, 14.176], [1.687, 0.269, 11.131], [8.614, 6.721, 14.881], [4.388, 4.452, 6.279], [2.954, 8.712, 11.906], [7.135, 4.186, 6.212], [4.593, 2.072, 18.636], [8.097, 5.47, 6.588], [9.118, 1.009, 10.629], [2.338, 1.19, 6.024], [6.266, 1.316, 10.027], [5.652, 2.505, 7.657], [5.65, 7.474, 9.814], [6.998, 6.6, 10.031], [8.833, 4.728, 11.774], [0.326, 8.301, 8.648], [8.092, 8.303, 12.041], [5.387, 7.601, 8.257], [7.51, 8.94, 7.19], [6.686, 10.436, 12.387], [2.906, 0.366, 17.203], [2.685, 3.723, 7.991], [7.8, 0.941, 7.781], [9.627, 1.06, 14.512], [9.202, 10.196, 5.635], [5.897, 1.113, 11.595], [0.176, 9.542, 5.966], [2.226, 9.366, 17.27], [9.549, 5.746, 5.887], [2.976, 1.348, 11.298], [9.495, 6.196, 11.525], [5.148, 8.707, 5.995], [6.307, 1.23, 8.428], [0.181, 9.492, 7.58], [1.6, 9.105, 11.153], [3.085, 6.398, 12.938], [9.538, 8.128, 9.654], [4.392, 6.876, 10.654], [7.346, 5.198, 9.309], [5.132, 10.328, 6.251], [3.103, 5.936, 15.431], [1.743, 5.409, 6.051], [5.978, 4.854, 8.493], [10.02, 7.581, 20.836], [0.517, 6.892, 7.858], [3.375, 1.911, 9.828], [3.977, 7.464, 12.125], [0.481, 6.482, 6.284], [0.49, 7.967, 5.499], [2.345, 2.781, 5.566], [3.814, 0.568, 5.706], [6.048, 8.908, 10.444], [1.6, 8.603, 9.612], [10.035, 3.648, 11.718], [2.765, 4.144, 6.421], [6.256, 7.944, 6.926], [7.871, 4.28, 10.513], [5.402, 8.023, 12.772], [8.501, 5.274, 8.163], [4.327, 0.702, 11.829], [6.557, 0.323, 5.588], [7.849, 10.387, 6.519], [6.584, 8.884, 11.987], [0.238, 8.577, 11.869], [1.267, 0.123, 5.394], [0.887, 2.466, 9.553], [5.297, 0.058, 7.877], [2.272, 2.344, 8.737], [1.971, 1.234, 7.607], [5.749, 4.013, 7.102], [7.004, 6.656, 6.308], [9.416, 7.792, 11.256], [10.089, 2.279, 24.171], [4.721, 3.942, 20.546], [7.324, 0.475, 20.751], [3.236, 7.31, 19.108], [7.319, 2.36, 19.024], [3.691, 4.028, 24.597], [2.248, 7.527, 23.076], [4.839, 5.776, 24.164], [3.26, 4.036, 19.119], [7.247, 7.498, 20.987], [4.498, 5.75, 18.859], [10.087, 5.779, 24.179], [6.089, 5.777, 22.579], [6.131, 0.526, 24.545], [0.639, 2.352, 20.49], [2.005, 4.066, 20.933], [8.939, 7.53, 24.606], [3.554, 3.768, 17.043], [8.942, 0.535, 24.606], [2.002, 0.484, 20.962], [8.94, 4.027, 24.601], [4.837, 9.274, 24.169], [0.562, 9.335, 20.534], [0.838, 9.272, 22.594], [4.787, 9.666, 18.701], [8.534, 4.146, 19.1], [5.359, 0.415, 16.185], [0.882, 4.03, 24.544], [9.99, 0.654, 20.754], [9.771, 5.818, 19.049], [9.765, 2.246, 18.814], [3.366, 9.275, 22.782], [2.01, 7.515, 20.853], [3.187, 8.077, 17.238], [10.039, 8.217, 15.397], [8.618, 2.28, 22.782], [0.882, 0.529, 24.544], [7.504, 7.529, 23.072], [7.038, 8.799, 18.925], [3.69, 7.527, 24.596], [10.089, 9.278, 24.181], [5.857, 9.255, 20.488], [8.617, 9.281, 22.795], [3.363, 5.777, 22.78], [8.646, 7.535, 19.355], [0.845, 2.278, 22.588], [6.689, 8.298, 16.233], [9.954, 3.987, 20.653], [0.837, 5.782, 22.592], [3.369, 2.276, 22.787], [6.131, 4.034, 24.544], [5.897, 2.291, 20.431], [3.691, 0.525, 24.6], [5.892, 5.798, 20.412], [7.269, 5.901, 18.919], [9.544, 9.437, 19.138], [1.994, 5.691, 18.945], [7.505, 0.53, 23.078], [1.967, 9.365, 18.964], [8.616, 5.78, 22.791], [6.13, 7.523, 24.54], [6.872, 3.222, 14.0], [7.502, 4.03, 23.072], [3.3, 0.595, 19.353], [4.837, 2.277, 24.176], [4.748, 0.581, 20.798], [6.091, 2.283, 22.594], [7.238, 4.113, 20.858], [0.881, 7.529, 24.554], [6.092, 9.273, 22.587], [2.253, 4.027, 23.071], [2.254, 0.526, 23.073], [3.186, 2.043, 14.957], [7.845, 6.281, 16.457], [6.335, 9.672, 17.272], [1.382, 4.572, 14.009], [8.049, 4.55, 13.161], [9.059, 7.568, 17.224], [5.671, 2.994, 15.827], [5.928, 5.906, 16.475], [5.3, 4.672, 14.05], [8.636, 0.772, 19.207], [8.226, 1.85, 14.488], [0.011, 1.346, 13.095], [9.456, 9.957, 14.679], [4.218, 1.894, 16.48], [0.868, 9.193, 16.498], [4.63, 4.894, 15.718], [6.149, 2.469, 12.394], [1.476, 2.623, 14.085], [4.705, 7.596, 20.541], [8.423, 4.607, 16.989], [0.25, 1.825, 15.455], [2.088, 2.291, 19.084], [7.909, 0.243, 17.499], [0.946, 7.166, 14.47], [2.24, 2.459, 12.204], [10.476, 1.904, 11.145], [0.644, 5.765, 20.533]]}, "structure_after_r2SCAN": {"cell_angstrom": [10.5, 10.5, 30.0], "elements": "Si O O O O O O Si O Si O O Si O Si Si O O O O O O O Si O Si Si Si O Si O O Si O Si O O O Si Si O O O O O O Si Si O O O O O O Si Si O O O O O Si Si O O O O Si O Si O Si Hf O O Hf O O Hf Hf Hf O O Hf O O Hf O O O O O O Hf Hf O O Hf O O O O O O O O Hf O O Hf O O Hf Hf O O Hf O O O O O O Hf O Hf O O O Hf O O O Hf Hf Hf Hf O O O O O Hf Hf O Nb Nb O O O O O O Nb O O O Nb O Nb O Sn O O O O O O O Nb Sn", "tags": "111010101010111010011001010101100011111010010110000111001101001101000001211112221112221121212212111211121112221221221211222121111212212121212222111111111111111111111111111", "positions_angstrom": [[2.467, 6.202, 14.348], [1.816, 0.341, 11.193], [9.233, 7.035, 15.146], [4.388, 4.452, 6.279], [3.037, 8.744, 11.877], [7.135, 4.186, 6.212], [5.403, 2.481, 18.814], [8.097, 5.47, 6.588], [9.208, 1.079, 10.882], [2.338, 1.19, 6.024], [6.345, 1.375, 10.023], [5.652, 2.505, 7.657], [5.73, 7.516, 9.801], [7.054, 6.615, 10.005], [8.987, 4.82, 11.735], [0.326, 8.301, 8.648], [8.189, 8.319, 12.055], [5.387, 7.601, 8.257], [7.51, 8.94, 7.19], [6.839, 10.492, 12.364], [3.603, 0.754, 17.407], [2.685, 3.723, 7.991], [7.8, 0.941, 7.781], [10.012, 1.314, 14.647], [9.202, 10.196, 5.635], [6.048, 1.182, 11.606], [0.176, 9.542, 5.966], [2.937, 9.733, 17.454], [9.549, 5.746, 5.887], [3.126, 1.411, 11.31], [9.664, 6.265, 11.458], [5.148, 8.707, 5.995], [6.307, 1.23, 8.428], [0.181, 9.492, 7.58], [1.687, 9.172, 11.138], [3.343, 6.463, 13.0], [9.558, 8.2, 9.665], [4.493, 6.933, 10.666], [7.36, 5.194, 9.313], [5.132, 10.328, 6.251], [3.609, 6.184, 15.53], [1.743, 5.409, 6.051], [5.978, 4.854, 8.493], [10.909, 8.039, 21.012], [0.517, 6.892, 7.858], [3.42, 1.927, 9.802], [4.113, 7.55, 12.122], [0.481, 6.482, 6.284], [0.49, 7.967, 5.499], [2.345, 2.781, 5.566], [3.814, 0.568, 5.706], [6.174, 8.949, 10.411], [1.614, 8.662, 9.6], [10.176, 3.728, 11.756], [2.765, 4.144, 6.421], [6.256, 7.944, 6.926], [7.971, 4.335, 10.531], [5.516, 8.139, 12.763], [8.501, 5.274, 8.163], [4.48, 0.757, 11.826], [6.557, 0.323, 5.588], [7.849, 10.387, 6.519], [6.707, 8.948, 11.956], [0.328, 8.664, 11.876], [1.267, 0.123, 5.394], [0.921, 2.458, 9.603], [5.297, 0.058, 7.877], [2.272, 2.344, 8.737], [1.971, 1.234, 7.607], [5.749, 4.013, 7.102], [7.004, 6.656, 6.308], [9.518, 7.861, 11.264], [11.025, 2.752, 24.369], [5.616, 4.39, 20.727], [8.208, 0.943, 20.956], [4.126, 7.785, 19.316], [8.156, 2.822, 19.23], [4.627, 4.501, 24.796], [3.185, 8.0, 23.274], [5.776, 6.249, 24.362], [4.121, 4.495, 19.328], [8.147, 7.954, 21.181], [5.354, 6.202, 19.055], [11.023, 6.251, 24.378], [7.025, 6.25, 22.777], [7.067, 0.999, 24.744], [1.504, 2.805, 20.696], [2.917, 4.533, 21.131], [9.875, 8.002, 24.805], [4.265, 4.142, 17.235], [9.879, 1.008, 24.804], [2.889, 0.924, 21.162], [9.876, 4.5, 24.8], [5.774, 9.747, 24.368], [1.407, 9.804, 20.747], [1.775, 9.745, 22.793], [5.537, 10.002, 18.945], [9.416, 4.585, 19.305], [6.024, 0.814, 16.455], [1.818, 4.503, 24.742], [10.858, 1.115, 20.953], [10.611, 6.281, 19.267], [10.602, 2.708, 19.034], [4.303, 9.748, 22.98], [2.916, 7.991, 21.063], [3.94, 8.479, 17.42], [10.663, 8.547, 15.644], [9.554, 2.752, 22.98], [1.819, 1.001, 24.742], [8.44, 8.002, 23.271], [7.873, 9.316, 19.158], [4.627, 7.999, 24.795], [11.026, 9.751, 24.38], [6.711, 9.694, 20.721], [9.553, 9.754, 22.993], [4.299, 6.25, 22.979], [9.493, 8.011, 19.527], [1.782, 2.75, 22.787], [7.337, 8.65, 16.558], [10.871, 4.466, 20.863], [1.773, 6.254, 22.791], [4.306, 2.748, 22.986], [7.068, 4.506, 24.743], [6.754, 2.73, 20.629], [4.628, 0.998, 24.799], [6.773, 6.248, 20.604], [8.084, 6.399, 19.057], [10.393, 9.9, 19.327], [2.857, 6.164, 19.158], [8.441, 1.002, 23.276], [2.734, 9.787, 19.146], [9.552, 6.253, 22.99], [7.067, 7.996, 24.738], [7.164, 3.346, 13.962], [8.438, 4.503, 23.271], [4.141, 1.015, 19.551], [5.774, 2.75, 24.375], [5.621, 1.024, 20.988], [7.028, 2.756, 22.792], [8.145, 4.607, 21.047], [1.817, 8.002, 24.752], [7.028, 9.746, 22.786], [3.189, 4.499, 23.27], [3.19, 0.998, 23.272], [3.644, 2.386, 15.17], [8.482, 6.597, 16.721], [7.074, 10.108, 17.493], [1.771, 4.743, 14.261], [8.245, 4.747, 13.156], [9.764, 7.964, 17.423], [6.198, 3.301, 15.853], [6.615, 6.146, 16.423], [5.614, 4.855, 14.043], [9.463, 1.218, 19.389], [8.589, 2.061, 14.516], [0.388, 1.504, 13.226], [9.908, 10.225, 14.945], [4.776, 2.264, 16.649], [1.602, 9.543, 16.639], [5.19, 5.206, 15.752], [6.353, 2.516, 12.43], [1.913, 2.802, 14.186], [5.597, 8.02, 20.78], [9.204, 4.982, 17.248], [0.628, 2.132, 15.554], [2.934, 2.735, 19.293], [8.673, 0.696, 17.71], [1.448, 7.404, 14.66], [2.547, 2.564, 12.279], [10.614, 1.956, 11.275], [1.524, 6.242, 20.732]]}, "run_times": ["melt and quench of 2 cells with the learned potential PET-MAD, 64 runs (171 atoms): 3,361 to 6,929 s each on 4 vCPUs (AMD EPYC, Intel Xeon).", "r²SCAN relaxation, 128 runs (171 atoms): 155 to 892 s each on 16 vCPUs (AMD EPYC, Intel Xeon).", "HSE06 single point, 4 runs (171 atoms): 633 to 824 s each on 16 vCPUs (AMD EPYC, Intel Xeon)."]}